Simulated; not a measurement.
{"formula": "YAcW2N6", "space_group": "C2/c", "property": "refractive index and optical absorption", "method": {"name": "r²SCAN by independent particles, moved to HSE06's gap, without excitons, local fields, phonons or spin–orbit coupling", "program": "dft", "known_error": "In our tests on 54 crystals with direct gaps over 1.2 eV, it missed the refractive index measured below the gap by 3% on average, while Abbe numbers were about a quarter too high, and absorption near the edge was often only half the measured."}, "notes": ["If p, d or f levels of W form a band edge, spin–orbit coupling mixes them, which can brighten a weak or forbidden transition, though not one that parity forbids, and can shrink the spread between polarisations.", "The onsets share the error of HSE06's gap. In our tests on 150 semiconductors to which it gave 1 to 4 eV, HSE06 missed the measured gap by 0.3 eV on average, and was up to about 1 eV too narrow in ionic ones.", "Coordinates of k are in the reciprocal axes of the conventional cell.", "The remaining notes are on the crystal's structure and ground state.", "The gap in r²SCAN is typically 20 to 30% too narrow, by our tests."], "values": {"refractive_index_at_long_wavelengths": 2.53, "electronic_permittivity": 6.38, "refractive_index_at_589_nm": 2.67, "refractive_index_at_589_nm_by_polarisation": {"at 30° from a": 2.59, "along b": 2.66, "at 46° from c": 2.75}, "birefringence_at_long_wavelengths": 0.141, "birefringence_at_589_nm": 0.159, "abbe_number": 14, "onset_of_direct_absorption_at_1_per_μm_eV": 3.53, "onset_above_band_gap_eV": 0.21, "onset_of_direct_absorption_at_10_per_μm_eV": 3.68, "direct_absorption_at_589_nm_per_μm": 0, "efficiency_of_an_ideal_solar_cell_0.5_μm_thick_by_direct_absorption_percent": 1.1}, "structure": {"cell": {"a": 10.734, "b": 10.036, "c": 6.149, "beta": 106.6}, "sites": [["Y", "4e", 0, 0.0883, 0.25], ["Ac", "4e", 0, 0.6897, 0.25], ["W", "8f", 0.2128, 0.4098, 0.2759], ["N", "8f", 0.1088, 0.0986, 0.638], ["N", "8f", 0.1415, 0.2516, 0.1792], ["N", "8f", 0.1477, 0.4807, 0.5141]], "relaxed_in": "r²SCAN", "starting_structure": "a calculated one from the Alexandria database"}, "ground_state": {"method": "r²SCAN", "program": "dft", "energy_above_hull_meV_per_atom": 0, "magnetic_order": "none"}, "notes_on_the_results": {"notes": ["Every transition is moved up by 0.68 eV, which makes the least direct gap 3.50 eV, as in HSE06. The band gap in HSE06 is 3.32 eV, and without phonons nothing is absorbed between the two.", "The transition across r²SCAN's least direct gap, at a point near k = (0.06, 0, 0.08), is weak: its Kane energy 2|p|²/m is 0.12 eV, as a mean over polarisations. The first transition at that point whose mean Kane energy is 1 eV or more lies 0.89 eV higher.", "Some polarisation reaches 1 per μm at 3.50 eV, and at 3.60 eV all of them do, a spread of 0.09 eV. The first polarisation lies perpendicular to the ab plane and the last at 4° from a, 84° apart.", "Up to 11 eV, the mean ε₂, smoothed by 0.1 eV, has a peak of 7.8 at 4.8 eV."]}, "run_times": {"this_property": ["HSE06 single point with band energies (20 atoms, 36 k-points, bands at 8 k-points): 37 s on 32 vCPUs (Intel Xeon).", "r²SCAN single point with independent-particle optics, 2 runs (20 atoms, 48 k-points): 52 s (1 k-point for the optics, 88 empty bands) and 13 min (120 empty bands, k·p interpolation between the k-points) on 4 vCPUs (Intel Xeon).", "Together these used 77 vCPU-minutes."]}}